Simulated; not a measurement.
{"formula": "RaCa2Y6O12", "space_group": "P-6", "property": "electric field gradients and quadrupole couplings", "method": {"name": "r²SCAN", "program": "dft", "known_error": "In our tests on 74 crystals, 83 quadrupole couplings of various elements lay typically 10% from the measured ones, and within 25% four times in five, though small ones can be far off."}, "notes": ["The gradients are for atoms at rest. Vzz is the tensor's principal value of largest size. A coupling is the size of eQVzz/h, for the isotope's tabulated quadrupole moment Q (Stone, IAEA, INDC(NDS)-0833, 2021). A site's number counts its element's sites in the structure's order.", "We haven't compared a gradient at Ra with measurement, so the known error doesn't cover it.", "The values leave out spin–orbit coupling.", "The remaining notes are on the crystal's structure and ground state.", "Nearly all the compounds of Ra from which the hull is built are copies of like elements' compounds, so a missing competing phase is likelier than usual.", "The gap in r²SCAN is typically 20 to 30% too narrow, by our tests."], "values": {"sites": {"Ra": {"Vzz_1e21_V_per_m2": 63.5, "asymmetry": 0.0}, "Ca1": {"Vzz_1e21_V_per_m2": -3.32, "asymmetry": 0.0, "isotope": "43Ca", "quadrupole_coupling_size_MHz": 3.27, "highest_NQR_line_MHz": 0.701}, "Ca2": {"Vzz_1e21_V_per_m2": -4.42, "asymmetry": 0.0, "isotope": "43Ca", "quadrupole_coupling_size_MHz": 4.36, "highest_NQR_line_MHz": 0.934}, "Y1": {"Vzz_1e21_V_per_m2": 5.37, "asymmetry": 0.37}, "Y2": {"Vzz_1e21_V_per_m2": 5.52, "asymmetry": 0.3}, "O1": {"Vzz_1e21_V_per_m2": 2.06, "asymmetry": 0.2, "Vzz_axis": "at right angles to c", "isotope": "17O", "quadrupole_coupling_size_MHz": 1.27, "highest_NQR_line_MHz": 0.379}, "O2": {"Vzz_1e21_V_per_m2": 1.64, "asymmetry": 0.11, "Vzz_axis": "along c", "isotope": "17O", "quadrupole_coupling_size_MHz": 1.02, "highest_NQR_line_MHz": 0.305}, "O3": {"Vzz_1e21_V_per_m2": -1.76, "asymmetry": 0.61, "Vzz_axis": "at right angles to c (towards a neighbouring Y)", "isotope": "17O", "quadrupole_coupling_size_MHz": 1.09, "highest_NQR_line_MHz": 0.307}, "O4": {"Vzz_1e21_V_per_m2": 2.67, "asymmetry": 0.27, "Vzz_axis": "at right angles to c", "isotope": "17O", "quadrupole_coupling_size_MHz": 1.66, "highest_NQR_line_MHz": 0.49}}}, "structure": {"cell": {"a": 10.259, "c": 3.383}, "sites": [["Ra", "1a", 0, 0, 0], ["Ca", "1c", "1/3", "2/3", 0], ["Ca", "1f", "2/3", "1/3", 0.5], ["Y", "3j", 0.0021, 0.35, 0], ["Y", "3k", 0.3494, 0.3481, 0.5], ["O", "3j", 0.1138, 0.802, 0], ["O", "3j", 0.53, 0.3939, 0], ["O", "3k", 0.1313, 0.5267, 0.5], ["O", "3k", 0.2821, 0.1002, 0.5]], "relaxed_in": "r²SCAN", "starting_structure": "a guess, made by putting other elements into another crystal's structure, with its cell estimated from like compounds, by learned potentials and a fit to DFT's volumes"}, "ground_state": {"method": "r²SCAN", "program": "dft", "energy_above_hull_meV_per_atom": 35, "magnetic_order": "none"}, "notes_on_the_results": {"notes": ["By Löwdin's projections, O1's p orbital along the axis of Vzz holds 1.66 electrons, and the two across it 1.68 each on average; O3's p orbital along the axis of Vzz holds 1.70 electrons, and the two across it 1.67 each on average; O4's p orbital along the axis of Vzz holds 1.65 electrons, and the two across it 1.69 each on average. These counts move charge from anions to cations, so they compare only between sites with like neighbours, and to about 0.03 electron. In our tests an imbalance of under 0.2 electron followed the gradient poorly."]}, "run_times": {"this_property": ["r²SCAN single point with electric field gradients (21 atoms, 176 k-points): 56 s on 4 vCPUs (Intel Xeon).", "r²SCAN single point (21 atoms, 176 k-points): 71 s on 4 vCPUs (Intel Xeon).", "Together these used 8.5 vCPU-minutes."]}}